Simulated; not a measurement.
{"formula": "Mn2Fe3Ge", "space_group": "I4_1/amd", "property": "relaxed structure and formation energy", "method": {"name": "r²SCAN", "program": "dft", "known_error": "On magnetic metals in our tests, it missed measured formation enthalpies by 0.08 eV per atom and volumes by 2% on average. Its competing phases and elements may have used any of our builds. Put on one zero, their energies agreed within 0.13 meV per atom in nine of ten, but about one magnetic run in fifty ended in another state."}, "notes": ["A learned potential took the relaxation's first steps, and DFT finished it. No distortion of lower symmetry was looked for, except any that an order of spins or orbitals brings, so the crystal may be unstable against one.", "The hull is built from a list of measured and predicted phases of these elements, in the same method. Most of those were relaxed by a learned potential and then loosely by DFT, which in a few left the potential's cell as it was.", "In our tests the cohesive energies of 22 transition metals missed by 0.4 eV per atom on average, and a compound carries its elements' errors in proportion.", "The states at the Fermi level are averaged over about 0.1 eV.", "A label such as Fe1 counts that element's sites, in the structure's order.", "The formation energy is relative to antiferromagnetic δ-Mn (lower in r²SCAN than its usual form), ferromagnetic bcc Fe and diamond Ge.", "Our list of phases has no other structure of this formula, so none was compared.", "r²SCAN puts the magnetic metals Cr, Fe and Co too low in energy beside many of their compounds, so one that has been made can seem unstable, most of all where that element is among its competing phases. In our tests, the formation energies of CoSb, Co₂P, Zr₂Co, HfCo₂, FeGe, FeSi and Cr₃Si lay about 0.1 to 0.2 eV per atom above measured ones, but those of Pt's alloys with Cr or Fe (CrPt₃, FePt, FePt₃ and Fe₃Pt) lay about as far below.", "r²SCAN can give a metal moments that are too large, or that the real one lacks, and can choose the wrong order.", "r²SCAN's large moments on Mn made several metals' volumes over 5% too large in our tests."], "caution": "Some of these results are doubtful; see the notes after them.", "structure": {"origin_choice": 2, "cell": {"a": 3.636, "c": 22.447}, "sites": [["Mn", "8e", 0, 0.25, 0.209], ["Fe", "4a", 0, 0.75, 0.125], ["Fe", "8e", 0, 0.25, 0.0432], ["Ge", "4b", 0, 0.25, 0.375]], "relaxed_in": "r²SCAN", "before_relaxation": {"source": "a calculated one from the Alexandria database", "space_group": "I4_1/amd", "origin_choice": 2, "cell": {"a": 3.946, "c": 17.784}, "sites": [["Mn", "8e", 0, 0.25, 0.2136], ["Fe", "4a", 0, 0.75, 0.125], ["Fe", "8e", 0, 0.25, 0.04], ["Ge", "4b", 0, 0.25, 0.375]]}}, "values": {"formation_energy_eV_per_atom": -0.012, "energy_above_hull_meV_per_atom": 85, "cohesive_energy_eV_per_atom": 4.07, "band_gap_eV": 0.0, "states_at_fermi_level_per_eV_per_atom": 0.52, "unenhanced_sommerfeld_coefficient_mJ_per_K2_per_mol_of_atoms": 1.22, "density_g_per_cm3": 7.84, "volume_Å3_per_atom": 12.36, "magnetic_order": "antiferromagnetic", "kind_of_order_is_decided_in_this_method": true, "net_moment_μB_per_formula_unit": 0.0, "dimensions_of_bonding": 3, "is_polar": false, "nearest_neighbours_Å": {"Fe–Ge": 2.57, "Mn–Fe": 2.57}, "neighbours": {"Mn": "8 Fe (4 at 2.57 and 4 at 2.62 Å), 2 Mn at 2.59 Å and 2 Ge at 2.62 Å [cuboctahedron]", "Fe1": "4 Ge at 2.57 Å, 4 Fe at 2.58 Å and 4 Mn at 2.62 Å [cuboctahedron]", "Fe2": "6 Mn (4 at 2.57 and 2 at 2.62 Å), 4 Fe (2 at 2.58 and 2 at 2.66 Å) and 2 Ge at 2.58 Å [cuboctahedron]", "Ge": "8 Fe (4 at 2.57 and 4 at 2.58 Å) and 4 Mn at 2.62 Å [cuboctahedron]"}, "shortest_distances_of_other_pairs_Å": {"Ge–Ge": 3.64}, "lowest_mixture_of_other_formulas": [{"formula": "Fe15Ge", "space_group": "Cmmm", "share_of_atoms": 0.533, "formation_energy_eV_per_atom": -0.034, "structure_is_by_analogy": true}, {"formula": "Mn5Ge2", "space_group": "Ibam", "share_of_atoms": 0.467, "formation_energy_eV_per_atom": -0.169, "structure_is_from": "the Materials Project"}], "energy_above_that_mixture_meV_per_atom": 85}, "notes_on_the_results": {"notes": ["The crystal's relaxation moved far from the starting structure."]}, "run_times": {"relaxation_and_ground_state": ["The learned potential PET-OMat, first guess at the structure, which DFT may not use (12 atoms): 8 s on 4 vCPUs (Intel Xeon).", "r²SCAN single point, 32 runs (spin-polarised): from 8 s (12 atoms, 72 k-points) to 2.5 min (24 atoms, 288 k-points) on 4 vCPUs, summing to 22 min.", "r²SCAN single point, 6 runs (spin-polarised): from 12 s (12 atoms, 400 k-points, light settings) to 58 s (48 atoms, 160 k-points) on 16 vCPUs (AMD EPYC), summing to 2.6 min.", "r²SCAN relaxation, 4 runs (spin-polarised): from 17 s (12 atoms, 256 k-points, 7 steps) to 3.0 min (24 atoms, 128 k-points, 9 steps) on 16 vCPUs, summing to 5.5 min.", "r²SCAN relaxation, 3 runs (12 atoms, spin-polarised): from 27 s (256 k-points, 6 steps) to 1.7 min (243 k-points, 15 steps) on 4 vCPUs, summing to 2.6 min.", "r²SCAN relaxation (48 atoms, 64 k-points, spin-polarised, 2 steps): 4 s on one H100 GPU.", "r²SCAN single point (12 atoms, 400 k-points, spin-polarised, light settings): 4.5 min on 4 vCPUs (Intel Xeon Platinum 8488C).", "r²SCAN single point with band energies (12 atoms, 675 k-points, bands at 157 k-points, spin-polarised): 25 s on 16 vCPUs (AMD EPYC).", "Together these used 4.2 vCPU-hours and 4 s of an H100."]}}